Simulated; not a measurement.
{"formula": "TiMnCu4In2", "space_group": "P4/mmm", "property": "Bader charges", "method": {"name": "r²SCAN, with Bader's analysis of the density", "program": "our DFT code", "known_error": "In our tests on over 100 crystals, our DFT code's and VASP's mean charges of an element differed by 0.01 e in the median, and by about 0.3 e at most, in perchlorates, where our DFT code's match a calculation with all the electrons."}, "notes": ["A Bader charge is not an oxidation state: in a salt it's usually smaller, and in an alloy it also counts how the atoms share the space.", "Our own script averages the atoms' charges, and gives any maximum of the density on a bond between two like atoms of a non-metal or metalloid to those atoms.", "Electrons between the atoms, as in an electride, count as an atom's unless the density has a maximum there.", "The remaining notes are on the crystal's structure and ground state.", "r²SCAN can give a metal moments that are too large, or that the real one lacks, and can choose the wrong order."], "values": {"mean_charges_e": {"Ti": 1.3, "Mn": 0.66, "Cu": -0.52, "In": 0.05}, "mean_basin_volumes_Å3": {"Ti": 10.9, "Mn": 12.6, "Cu": 14.9, "In": 17.8}}, "structure": {"cell": {"a": 4.391, "c": 6.156}, "sites": [["Ti", "1a", 0, 0, 0], ["Mn", "1d", 0.5, 0.5, 0.5], ["Cu", "4i", 0, 0.5, 0.2493], ["In", "1b", 0, 0, 0.5], ["In", "1c", 0.5, 0.5, 0]], "relaxed_in": "r²SCAN", "starting_structure": "a calculated one from the Open Quantum Materials Database"}, "ground_state": {"method": "r²SCAN", "program": "our DFT code", "energy_above_hull_meV_per_atom": 26, "magnetic_order": "ferromagnetic"}, "run_times": {"this_property": ["Our DFT code, r²SCAN single point with Bader charges (8 atoms, 784 k-points, spin-polarised): 2.0 min on 4 vCPUs (Intel Xeon)."]}}